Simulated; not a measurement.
{"formula": "CaYAg", "space_group": "I4mm", "property": "magnetic ground state among collinear orders", "method": {"name": "r²SCAN", "program": "dft", "known_error": "On metals with no moment on V to Ni or in an f shell in our tests, it told rightly whether a magnet has a net moment or is an antiferromagnet in 4 of 7, gave moments to 7 of 18 that have no magnetic order, and made weak magnets' moments several times too large. Its competing phases and elements may have used any of our builds. Put on one zero, their energies agreed within 0.13 meV per atom in nine of ten, but about one magnetic run in fifty ended in another state."}, "notes": ["The moments are spins alone, and a site's is that within a sphere whose radius is about 0.4 of its atom's shortest bond."], "structure": {"cell": {"a": 3.65, "c": 13.143}, "sites": [["Ca", "2a", 0, 0, 0], ["Y", "2a", 0, 0, 0.2733], ["Ag", "2a", 0, 0, 0.6496]], "relaxed_in": "r²SCAN", "starting_structure": "a calculated one from the Alexandria database"}, "values": {"magnetic_order": "antiferromagnetic", "kind_of_order_is_decided_in_this_method": true, "net_moment_μB_per_formula_unit": 0.0, "site_moments_μB": {"Ca": [0.02, -0.02], "Y": [0.04, -0.04], "Ag": [0.01, -0.01]}}, "ground_state": {"method": "r²SCAN", "program": "dft", "energy_above_hull_meV_per_atom": 69}, "notes_on_the_results": {"notes": ["Spins are opposed in half of the Y–Y pairs at 3.65 Å and in all at 5.16 Å. Each spin is spread over several atoms or lies between them. The spin density's absolute value adds up to 0.52 μB per formula unit, and the moments within atomic spheres, without their signs, to 0.06. The state that counts as parallel spins has a net moment of 0.41 μB per formula unit. DFT often gives a metal weak moments that the real one lacks, so this one's may not be real.", "This is the lowest state found from 11 collinear starts. With the full k-points, and relaxed only where that promised a gain, this state lies 11.5 meV per Y below parallel spins. Relaxing this order promised next to no gain, so its structure is the one to which the parallel start relaxed. Most of the moment lies outside the spheres of the atoms that count as magnetic, so these energies aren't couplings between those atoms' spins."]}}